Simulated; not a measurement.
{"formula": "AgBi(CO3)2", "space_group": "C2/c", "property": "spin–orbit splittings at the band edges", "method": {"name": "r²SCAN with spin–orbit coupling", "program": "dft", "known_error": "In our tests on 11 semiconductors with no atom heavier than tellurium, r²SCAN's split-off energies were typically 5% under the measured ones (in Carrier and Wei, arXiv:cond-mat/0403409), while its gaps are usually too narrow, and its spin splittings have had only one test against measurement (Sakano et al., arXiv:1205.3005)."}, "notes": ["The bands, and so the gap, were made self-consistent with spin–orbit coupling, with no atom moved.", "The crystal has an inversion, which with time reversal keeps every level twofold, so no band's spins are split.", "Coordinates of k are in the reciprocal axes of the conventional cell.", "The remaining notes are on the crystal's structure and ground state.", "r²SCAN puts Cu's and Ag's filled d levels too high, so such a compound's gap is typically 0.8 to 1.5 eV too narrow, and can close.", "With spin–orbit coupling a gap in r²SCAN is usually too narrow, so it needn't be nearer the real one than the gap without."], "structure": {"cell": {"a": 10.017, "b": 8.238, "c": 7.559, "beta": 122.5}, "sites": [["Ag", "4e", 0, 0.0605, 0.25], ["Bi", "4e", 0, 0.5843, 0.25], ["C", "8f", 0.2393, 0.3708, 0.289], ["O", "8f", 0.0929, 0.3746, 0.1272], ["O", "8f", 0.1514, 0.1951, 0.7188], ["O", "8f", 0.239, 0.0546, 0.5467]], "relaxed_in": "r²SCAN", "starting_structure": "a calculated one from the Alexandria database"}, "values": {"r²SCAN_gap_without_the_coupling_eV": 3.32, "r²SCAN_gap_with_the_coupling_eV": 2.72, "valence_top_at": "near k = (0.44, 0.02, −0.6)", "conduction_bottom_at": "near k = (0.71, 0, −0.12)", "valence_spin_splitting_meV": 0, "valence_spin_splitting_coefficient_α_eV_Å": 0, "conduction_spin_splitting_meV": 0, "conduction_spin_splitting_coefficient_α_eV_Å": 0}, "ground_state": {"method": "r²SCAN", "program": "dft", "energy_above_hull_meV_per_atom": 34, "magnetic_order": "none"}, "notes_on_the_results": {"notes": ["Without the coupling, neither edge is a threefold level that lies clear of the other bands, so no split-off energy is given."]}, "run_times": {"this_property": ["r²SCAN+SOC single point with band energies (20 atoms, 36 k-points, with a search for the band edges over many further k-points): 19 s on 16 vCPUs (AMD EPYC)."]}}